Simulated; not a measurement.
{"formula": "Co4Pt3", "space_group": "I4/mmm", "property": "magnetic ground state among collinear orders", "method": {"name": "r²SCAN", "program": "dft", "known_error": "On metals of V to Ni other than oxides and halides in our tests, it told rightly whether a magnet has a net moment or is an antiferromagnet in 82 of 96, made strong magnets' net moments 14% too large on average, and gave moments to 13 of 22 that have no magnetic order. Its competing phases and elements may have used one too. Put on one zero, their energies agreed within 0.13 meV per atom in nine of ten, but about one magnetic run in fifty ended in another state."}, "notes": ["The moments are spins alone, and a site's is that within a sphere whose radius is about 0.4 of its atom's shortest bond.", "A label such as Co1 counts that element's sites, in the structure's order.", "The values with spin–orbit coupling rest on a further run, with no atom moved and the spins started along c. All the others leave it out.", "Moments that are too large can reverse the polarisation's sign, as they do in iron.", "r²SCAN puts the magnetic metals Cr, Fe and Co too low in energy beside many of their compounds, so one that has been made can seem unstable, most of all where that element is among its competing phases.", "In our tests r²SCAN made most magnetic metals' net moments too large, a few by over half. A weak moment can be several times too large, and even a large one may not be real."], "caution": "Some of these results are doubtful; see the notes after them.", "structure": {"cell": {"a": 2.675, "c": 25.184}, "sites": [["Co", "4e", 0, 0, 0.1354], ["Co", "4e", 0, 0, 0.4263], ["Pt", "2a", 0, 0, 0], ["Pt", "4e", 0, 0, 0.2924]], "relaxed_in": "r²SCAN", "starting_structure": "a calculated one from the Alexandria database"}, "values": {"magnetic_order": "ferromagnetic", "kind_of_order_is_decided_in_this_method": true, "net_moment_μB_per_formula_unit": 8.78, "magnetisation_T": 1.14, "site_moments_μB": {"Co1": 2.1, "Co2": 2.08, "Pt1": 0.34, "Pt2": 0.29}, "spin_polarisation_at_fermi_level_percent": -59, "with_spin_orbit": {"sizes_of_spin_moments_μB": {"Co": 2.06, "Pt": 0.28}, "net_spin_moment_μB_per_formula_unit": 8.58}, "without_it_on_the_same_k_points": {"sizes_of_spin_moments_μB": {"Co": 2.07, "Pt": 0.28}, "net_spin_moment_μB_per_formula_unit": 8.59}, "list_of_orders": [{"order": "parallel spins", "energy_meV_per_magnetic_atom": 0}, {"order": "spins opposed in none of the Co1–Co2 pairs at 2.45 Å, none of the Co2–Co2 pairs at 3.71 Å and all of the Co1–Co1 pairs at 6.07 Å", "energy_meV_per_magnetic_atom": 8.9}, {"order": "spins opposed in none of the Co1–Co2 pairs at 2.45 Å, all of the Co2–Co2 pairs at 3.71 Å and none of the Co1–Co1 pairs at 6.07 Å", "energy_meV_per_magnetic_atom": 14.6}, {"order": "spins opposed in all of the Co1–Co2 pairs at 2.45 Å, all of the Co2–Co2 pairs at 3.71 Å and all of the Co1–Co1 pairs at 6.07 Å", "energy_meV_per_magnetic_atom": 306}]}, "ground_state": {"method": "r²SCAN", "program": "dft", "energy_above_hull_meV_per_atom": 71}, "notes_on_the_results": {"notes": ["By their coarse meshes of k-points, the list's energies can be several meV off.", "The polarisation is averaged over about 0.1 eV, and is negative since it favours the minority spin.", "This is the lowest state found from 21 collinear starts. The list's distances and energies, per Co, are from rougher runs with fewer k-points, on the structure relaxed from parallel spins. With the two compared states relaxed and with the full k-points, the best other state lies 6.7 meV per Co higher. The list leaves out further states, from +24 up."]}}